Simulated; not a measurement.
{"formula": "IrSbTe", "space_group": "P2_13", "property": "spin–orbit splittings at the band edges", "method": {"name": "r²SCAN with spin–orbit coupling", "program": "dft", "known_error": "In our tests on 11 semiconductors with no atom heavier than tellurium, r²SCAN's split-off energies were typically 5% under the measured ones (in Carrier and Wei, arXiv:cond-mat/0403409), while its gaps are usually too narrow, and its spin splittings have had only one test against measurement (Sakano et al., arXiv:1205.3005)."}, "notes": ["The bands, and so the gap, were made self-consistent with spin–orbit coupling, with no atom moved.", "Coordinates of k are in the reciprocal axes of the conventional cell."], "caution": "The crystal's structure or ground state is in some doubt; see the notes after the results.", "values": {"r²SCAN_gap_without_the_coupling_eV": 0.92, "r²SCAN_gap_with_the_coupling_eV": 0.88, "valence_top_at": "near k = (0.35, 0, 0.33)", "conduction_bottom_at": "near k = (0.01, 0, 0)", "valence_spin_splitting_meV": 49, "conduction_spin_splitting_meV": 1, "conduction_spin_splitting_coefficient_α_eV_Å": 0.05}, "structure": {"cell": {"a": 6.448}, "sites": [["Ir", "4a", 0.0021, 0.0021, 0.0021], ["Sb", "4a", 0.6268, 0.6268, 0.6268], ["Te", "4a", 0.375, 0.375, 0.375]], "relaxed_in": "r²SCAN", "starting_structure": "a calculated one from the Materials Project"}, "ground_state": {"method": "r²SCAN", "program": "dft", "energy_above_hull_meV_per_atom": 0, "magnetic_order": "none"}, "notes_on_the_results": {"notes": ["Without the coupling, neither edge is a threefold level that lies clear of the other bands, so no split-off energy is given.", "Spins at the valence edge: the band's two branches lie 49 meV apart. The edge is a valley away from the k-points at which time reversal makes them meet, so it has no Rashba coefficient.", "Spins at the conduction edge: the band's two branches lie within 1 meV of each other. Near Γ they part by 2αk, with a linear coefficient α of 0.05 eV Å in every direction. The spins point towards the point or away from it, in a radial pattern. Their component along any one axis makes up at most 33% of their squared length, with each direction of k weighted by its splitting squared.", "The remaining notes are on the crystal's structure and ground state.", "Without spin–orbit coupling, a narrow gap in r²SCAN of a compound of Sb, Te, Hg or Tl can be too wide as well as too narrow."]}, "run_times": {"this_property": ["r²SCAN+SOC single point with band energies (12 atoms, 32 k-points, with a search for the band edges): 6.8 min on 16 vCPUs (Intel Xeon)."]}}